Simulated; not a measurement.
{"formula": "C2H7CoO8P", "space_group": "P2_1/c", "property": "orbital make-up of the electronic states", "method": {"name": "r²SCAN+U+rVV10 (U = 2.3 eV on Co), with Löwdin's projections of the states", "program": "our DFT code", "known_error": "In our tests on eleven compounds of Cr to Ni, VASP's U, which acts on other orbitals than our DFT code's, gave the d states 1 to 9 points more of the valence edge, in one made the lowest empty state another band's, and moved the d states' centre up by up to 0.4 eV and the anion's p down by up to 0.6 in the five where those were compared, while another choice of orbitals often changes a share by 10 to 60% of itself."}, "notes": ["Our DFT code projects the states on free atoms' orbitals, made orthogonal by Löwdin's method, and our own script averages over energy, so counts and shares are approximate.", "A shell's centre is the mean energy of the middle 80% of its filled states, over all its element's atoms, and its marks are the means around their 10% and 90% points. Its count includes its share of the bonds, so a formally empty shell has one too.", "What a shell has below the lowest energy that is counted, as in the 2s bands of N, O and F, is left out, so its count can be short.", "Energies are from the valence-band top, and states are counted down to −12 eV. A shell may have gaps between its marks, so its centre is a mean and needn't be a level. Weight in a distant band can pull a mark far out, and the centre too.", "The U lowers the filled states of the shell that it acts on and raises the empty ones, so these figures depend on its size.", "The shares of the highest filled and the lowest empty state are means over any states that are degenerate with them. Those within 0.3 eV can differ, since a flatter band nearby can outweigh that state.", "The rest of the states lies in shells that aren't named, such as most elements' outer s, or in no orbital, as between the atoms. Most metals' empty p shells aren't projected on, so their neighbours' counts and shares take in part of that weight.", "The remaining notes are on the crystal's structure and ground state.", "In our tests on oxides, the gap in r²SCAN with a U missed measured ones by 0.5 eV on average, and was about as often too wide as too narrow.", "r²SCAN+U+rVV10 can choose the wrong magnetic order, or give one to a crystal that really has none."], "caution": "The crystal's structure or ground state is in some doubt; see the notes after the results.", "structure": {"cell": {"a": 5.627, "b": 15.273, "c": 7.739, "beta": 108.85}, "sites": [["Co", "4e", 0.2275, 0.1341, 0.4779], ["H", "4e", 0.0083, 0.7237, 0.7522], ["H", "4e", 0.0384, 0.5696, 0.8269], ["H", "4e", 0.2193, 0.6306, 0.9758], ["H", "4e", 0.2167, 0.699, 0.4945], ["H", "4e", 0.2696, 0.0704, 0.9973], ["H", "4e", 0.4577, 0.5195, 0.1435], ["H", "4e", 0.4545, 0.5574, 0.7179], ["C", "4e", 0.1395, 0.5751, 0.3589], ["C", "4e", 0.2094, 0.671, 0.3627], ["P", "4e", 0.4787, 0.1824, 0.166], ["O", "4e", 0.024, 0.0453, 0.2823], ["O", "4e", 0.0335, 0.7162, 0.2141], ["O", "4e", 0.0489, 0.6274, 0.8861], ["O", "4e", 0.2593, 0.5304, 0.4946], ["O", "4e", 0.2774, 0.1371, 0.0018], ["O", "4e", 0.4227, 0.2219, 0.6662], ["O", "4e", 0.4488, 0.044, 0.6552], ["O", "4e", 0.5028, 0.1356, 0.3458]], "relaxed_in": "r²SCAN+U+rVV10 (U = 2.3 eV on Co)", "starting_structure": "a measured one from the Crystallography Open Database"}, "values": {"filled_shells": {"Co 3d": {"electrons_per_atom": 7.2, "centre_eV": -2.09, "lower_mark_eV": -5.2, "upper_mark_eV": -0.1}, "H 1s": {"electrons_per_atom": 0.4, "centre_eV": -7.35, "lower_mark_eV": -9.2, "upper_mark_eV": -3.4}, "C 2p": {"electrons_per_atom": 2.2, "centre_eV": -5.94, "lower_mark_eV": -8.7, "upper_mark_eV": -1.7}, "P 3p": {"electrons_per_atom": 1.3, "centre_eV": -5.93, "lower_mark_eV": -8.5, "upper_mark_eV": -2.6}, "O 2p": {"electrons_per_atom": 4.9, "centre_eV": -4.07, "lower_mark_eV": -8.1, "upper_mark_eV": -1.3}}, "shares_within_0.3_eV_of_the_valence_band_top_percent": {"Co 3d": 77, "O 2p": 19, "C 2p": 1, "the rest": 1}, "shares_within_0.3_eV_of_the_conduction_band_bottom_percent": {"Co 3d": 92, "O 2p": 4, "C 2p": 3, "the rest": 2}, "shares_of_the_highest_filled_state_percent": {"Co 3d": 72, "O 2p": 24, "C 2p": 2, "the rest": 1}, "shares_of_the_lowest_empty_state_percent": {"Co 3d": 89, "O 2p": 4, "C 2p": 4, "P 3p": 1, "the rest": 2}}, "ground_state": {"method": "r²SCAN+U+rVV10", "program": "our DFT code", "energy_above_hull_meV_per_atom": 90, "magnetic_order": "antiferromagnetic", "kind_of_order_is_decided_in_this_method": false}, "notes_on_the_results": {"notes": ["The remaining notes are on the crystal's structure and ground state.", "The magnetic order is undecided, since the lowest states are too close to rank with confidence.", "The gap depends on the order: in r²SCAN+U+rVV10 and on the same k-points, another state, with a net moment of 1.5 μB per formula unit, has a gap that is 0.08 eV narrower.", "The electrons with a U may settle in several states, and this is the lowest that a search found in this cell."]}, "run_times": {"this_property": ["Our DFT code, r²SCAN+U+rVV10 single point with density of states (76 atoms, 60 k-points, 352-point k-mesh for the density of states, spin-polarised): 20 min on 16 vCPUs (Intel Xeon)."]}}